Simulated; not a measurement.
{"formula": "Rb2KRhF6", "space_group": "Fm-3m", "property": "phonon spectrum", "method": {"name": "harmonic phonons by finite displacements in r²SCAN", "program": "Our DFT code for the forces and phonopy 4.13 for the interpolation, with our own scripts for the force constants and sums", "known_error": "In our tests of r²SCAN, 11 of 136 crystals with a measured structure had an imaginary mode, and in 7 crystals whose lowest mode was at 20i to 73i cm⁻¹, VASP's lay within 9 cm⁻¹ of it."}, "notes": ["The force constants are from frozen waves at 6 distinct wavevectors, on a superlattice that is at least 17 Å across.", "The LO–TO splitting is from Born charges and ε∞ found by perturbation theory in our DFT code with r²SCAN.", "The optical frequencies at Γ are without the shift of the longitudinal modes.", "The zone's boundary is listed only where a wave doubles the cell.", "The dispersion's lines are in the reciprocal axes of the conventional cell, and run from Γ up to the wave that doubles the primitive cell. A point with * is interpolated, which is least sure for the lowest branches, and can make a real mode imaginary. At ζ = 0 the longitudinal modes have their shift for that direction.", "A negative frequency is an imaginary one.", "The remaining notes are on the crystal's structure and ground state.", "In our tests on compounds of Rh, Ir, Pd, Pt or Au with oxygen or a halogen, the gap in r²SCAN was typically 30 to 50% narrower than HSE06's, which may itself be too wide."], "caution": "Some of these results are doubtful; see the notes after them.", "structure": {"cell": {"a": 8.902}, "sites": [["Rb", "8c", 0.25, 0.25, 0.25], ["K", "4a", 0, 0, 0], ["Rh", "4b", 0.5, 0.5, 0.5], ["F", "24e", 0.2776, 0, 0]], "relaxed_in": "r²SCAN", "starting_structure": "a measured one from the Crystallography Open Database"}, "values": {"has_imaginary_modes": true, "most_imaginary_frequency_cm-1": -53, "most_imaginary_at": "Γ", "highest_frequency_cm-1": 579, "optical_frequencies_at_gamma_cm-1": [-53, -53, -53, 59, 59, 59, 60, 60, 60, 184, 184, 184, 185, 185, 185, 198, 198, 198, 269, 269, 269, 517, 517, 528, 528, 528, 560], "highest_longitudinal_frequency_at_gamma_cm-1": 579, "frequencies_at_zone_boundary_cm-1": {"X": [-50, 37, 37, 37, 37, 44, 46, 46, 69, 69, 83, 88, 165, 165, 181, 183, 183, 203, 203, 203, 203, 269, 269, 282, 517, 529, 529, 537, 537, 557], "L": [-37, -19, -19, 52, 52, 55, 55, 59, 64, 80, 80, 109, 174, 174, 178, 183, 183, 195, 205, 205, 212, 257, 257, 270, 520, 520, 526, 526, 561, 577]}, "dispersion_cm-1": {"(ζ, 0, 0)": {"ζ = 0": [-53, -53, -53, 0, 0, 0, 59, 59, 59, 60, 60, 96, 184, 184, 185, 185, 185, 198, 198, 198, 204, 269, 269, 269, 517, 517, 528, 528, 560, 579], "ζ = 1/2": [-52, -30, -30, 25, 25, 52, 54, 54, 64, 64, 67, 116, 174, 174, 183, 183, 188, 194, 200, 201, 201, 266, 269, 269, 517, 521, 528, 528, 559, 567], "ζ = 1": [-50, 37, 37, 37, 37, 44, 46, 46, 69, 69, 83, 88, 165, 165, 181, 183, 183, 203, 203, 203, 203, 269, 269, 282, 517, 529, 529, 537, 537, 557]}, "(ζ, ζ, 0)": {"ζ = 0": [-53, -53, -53, 0, 0, 0, 59, 59, 59, 60, 60, 96, 184, 184, 185, 185, 185, 198, 198, 198, 204, 269, 269, 269, 517, 517, 528, 528, 560, 579], "ζ = 1/2": [-32, -27, -22, 35, 50, 53, 54, 64, 64, 67, 80, 104, 173, 176, 182, 183, 187, 195, 198, 203, 206, 257, 267, 273, 520, 520, 526, 531, 559, 569], "ζ = 1": [-50, 37, 37, 37, 37, 44, 46, 46, 69, 69, 83, 88, 165, 165, 181, 183, 183, 203, 203, 203, 203, 269, 269, 282, 517, 529, 529, 537, 537, 557]}, "(ζ, ζ, ζ)": {"ζ = 0": [-53, -53, -53, 0, 0, 0, 59, 59, 59, 60, 60, 96, 184, 184, 185, 185, 185, 198, 198, 198, 204, 269, 269, 269, 517, 517, 528, 528, 560, 579], "ζ = 1/4*": [-46, -41, -41, 39, 39, 49, 58, 58, 60, 69, 69, 98, 179, 179, 183, 183, 185, 196, 202, 202, 206, 263, 263, 269, 517, 517, 528, 528, 560, 577], "ζ = 1/2": [-37, -19, -19, 52, 52, 55, 55, 59, 64, 80, 80, 109, 174, 174, 178, 183, 183, 195, 205, 205, 212, 257, 257, 270, 520, 520, 526, 526, 561, 577]}}, "density_of_states": {"bin_width_cm-1": 40, "percent_of_modes": [5, 24, 4, 0, 21, 9, 10, 0, 0, 0, 0, 0, 4, 14, 3], "percent_imaginary": 7.4}, "mean_frequency_cm-1": null, "zero_point_energy_meV_per_atom": null, "vibrational_entropy_J_per_K_mol_atoms": null, "isochoric_heat_capacity_J_per_K_mol_atoms": null}, "ground_state": {"method": "r²SCAN", "program": "our DFT code", "energy_above_hull_meV_per_atom": 0, "magnetic_order": "none"}, "notes_on_the_results": {"notes": ["There are imaginary modes at 6 of the 6 wavevectors that were calculated. The lowest calculated mode is 53i cm⁻¹ at Γ. It has 100% of its kinetic energy on F. F moves furthest. So the crystal would distort at 0 K, unless zero-point motion prevents it. Heat can make such a structure stable, which harmonic phonons can't show.", "The sums over the modes don't count as values, since they need every mode to be real. With every imaginary mode, which is 7.4% of all, taken as a real one of the same size, the sums over the zone give a mean frequency of 212 cm⁻¹, a zero-point energy of 39.5 meV per atom, and at 298 K an entropy of 36.4 and a heat capacity of 22.0 J/(K·mol of atoms). The lowest gap in the spectrum runs from 116 to 165 cm⁻¹."]}, "run_times": {"this_property": ["Our DFT code, r²SCAN single point, 5 runs (10 atoms, 128 k-points): 9 to 25 s each on 4 vCPUs (AMD EPYC), summing to 1.8 min.", "Our DFT code, r²SCAN single point, 20 runs: from 12 s (20 atoms, 64 k-points) to 35 s (40 atoms, 32 k-points) on 16 vCPUs, summing to 8.1 min.", "Our DFT code, r²SCAN DFPT permittivity and Born charges with their ground state (10 atoms, 5×5×5 k-mesh, further k-points of its own for the field's response): 9 s on 16 vCPUs (AMD EPYC).", "phonopy, phonon spectrum and thermal properties from given force constants (10 atoms): 3 s on 4 vCPUs (AMD EPYC).", "phonopy, phonon density of states from given force constants (10 atoms): 3 s on 4 vCPUs (AMD EPYC).", "phonopy, phonon dispersion from given force constants (10 atoms): 1 s on 4 vCPUs (AMD EPYC).", "Together these used 2.3 vCPU-hours."]}}